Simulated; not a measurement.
{"formula": "Sc2S3", "space_group": "C2/m", "property": "point defect", "of": {"defect": "P on S's site", "site": ["S", "8j", 0.2487, 0.338, 0.7595]}, "method": {"name": "HSE06 supercell at one k-point, with the atoms held where r²SCAN left them after a search in PBEsol, and corrected for its size", "program": "VASP 6.6.1, with our DFT code for the band gap and the permittivities, and pydefect 0.10.1 for the correction"}, "notes": ["VASP then ran HSE06 on six of the defect's structures and on the perfect cell, with the atoms held. Those are the states that were stable in r²SCAN or might become so, and the hybrid hasn't tested any other charge. The valence-band top is the perfect cell's highest level, moved by r²SCAN's step from its k-point to the true top, and the gap of 1.9 eV is HSE06's by our DFT code.", "Only the nearest neighbours are listed, so longer bonds may be left out.", "The remaining notes are on the crystal's structure and ground state.", "The gap in r²SCAN is typically 20 to 30% too narrow, by our tests."], "caution": "Some of these results are doubtful; see the notes after them.", "values": {"host_band_gap_eV": 1.92, "stable_charges": null, "transition_levels": [{"charges": "+3/+1", "above_valence_band_eV": null, "below_conduction_band_eV": null}, {"charges": "+1/0", "above_valence_band_eV": null, "below_conduction_band_eV": null}, {"charges": "0/-1", "above_valence_band_eV": 0.81, "below_conduction_band_eV": 1.11}]}, "structure": {"cell": {"a": 6.404, "b": 11.076, "c": 6.37, "beta": 109.55}, "sites": [["Sc", "2a", 0, 0, 0], ["Sc", "2d", 0, 0.5, 0.5], ["Sc", "4g", 0, 0.3328, 0], ["S", "4i", 0.2622, 0, 0.7556], ["S", "8j", 0.2487, 0.338, 0.7595]], "relaxed_in": "r²SCAN", "starting_structure": "a calculated one from the Materials Project"}, "ground_state": {"method": "r²SCAN", "program": "our DFT code", "energy_above_hull_meV_per_atom": 0, "magnetic_order": "none"}, "notes_on_the_results": {"notes": ["Charges from +3 to −1 were calculated, in a supercell of 50 atoms whose images lie 10.4 Å apart. There, at one mean-value k-point, away from Γ, VASP relaxed 20 defect structures with PBEsol, and then, with r²SCAN, the best at each charge that the defect held. A relaxation stops, often at its first step in the second functional, once it is predicted to gain under 4 meV more in the first or 8 meV in the second, and that gain is counted. One that runs out of steps may have up to 50 meV left. The size correction (after Kumagai and Oba) uses a static permittivity of 20 to 22 by axis. Of two sites it is on the one that is lowest at a charge of −1, by 0.09 eV in PBEsol. Its other charges were started only there, and on another site its levels may differ.", "The study in r²SCAN has these doubts. The closed shell at a charge of +1 came out unstable beside a stable open one, from whose structure it wasn't started. So a lower form or spin of it may have been missed, and its energy and levels aren't settled. That charge may be the lowest in mid-gap, so the energy there isn't settled. The hybrid ran only on its structures, so a level beside a charge of +1 isn't settled here either.", "As the Fermi level rises through the gap, the defect's charge seems to go from +3 to +1, then 0, then −1. (+3/+1) isn't settled, and came out 0.65 eV above the valence-band top and 1.26 eV below the conduction-band bottom. It takes more than one electron at once (negative U), and there the charge +2 lies 0.12 eV higher. (+1/0) isn't settled, and came out 0.66 eV above the valence-band top and 1.26 eV below the conduction-band bottom. (0/−1) lies 0.81 eV above the valence-band top and 1.11 eV below the conduction-band bottom.", "Counting from the valence-band top, the study from r²SCAN's energies, in the same gap, has (+3/0) at 0.52 eV; (0/−1) at 0.74 eV. Not all of that study's levels are settled.", "At a charge of −1, it has 4 Sc at 2.52 to 2.56 Å, where S had 4 Sc at 2.55 to 2.62 Å. At a charge of 0, with one unpaired electron and 58% of the atoms' spin on one P, it has 4 Sc at 2.60 to 2.66 Å, where S had 4 Sc at 2.55 to 2.62 Å. At a charge of +1, it has 1 S at 2.25 Å and 3 Sc at 2.53 to 2.72 Å, where S had 4 Sc at 2.55 to 2.62 Å (of which 1 Sc is now 3.22 Å away), and lies 0.6 Å off the site, and one S atom has moved 0.7 Å towards the defect's site. At a charge of +3, it has 2 S at 2.14 Å and 2 Sc at 2.50 to 2.72 Å, where S had 4 Sc at 2.55 to 2.62 Å (of which 2 Sc are now 3.72 to 4.03 Å away), and lies 1.8 Å off the site, and one Sc atom has moved 1.1 Å away from the defect's site.", "Another form of this crystal is 4 meV per atom lower, so this one may be unstable to a distortion that this supercell can't hold."], "on_the_method": {"known_error": "Only two deep acceptors' levels were checked, which were 0.06 and 0.13 eV deeper than measured."}}, "run_times": {"this_property": ["Our DFT code, r²SCAN single point (10 atoms, 36 k-points): 8 s on 4 vCPUs (AMD EPYC).", "Our DFT code, HSE06 single point with band energies (10 atoms, 80 k-points, bands at 2 k-points): 86 s on 16 vCPUs (AMD EPYC).", "Our DFT code, r²SCAN single point with band energies (10 atoms, 100 k-points, bands at 4 k-points): 8 s on 4 vCPUs (AMD EPYC).", "Our DFT code, r²SCAN DFPT Γ-point phonons, permittivity and Born charges with their ground state (10 atoms, 80 k-points, further k-points of its own for the field's response): 44 s on 16 vCPUs (AMD EPYC).", "pydefect, finite-size charge corrections, 33 runs: 2 to 4 s each on 4 vCPUs (AMD EPYC), summing to 80 s.", "Its runs, timed or not, include those on the perfect crystal, and the semilocal search for the defect's structures."]}}